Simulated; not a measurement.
{"formula": "Ni5Ir4Ga4", "space_group": "I4/m", "property": "Mössbauer parameters", "of": {"nucleus": "193Ir"}, "method": {"name": "r²SCAN", "program": "dft", "known_error": "These runs use the DFT code's usual PAW data, as the ground state did."}, "notes": ["The hyperfine field rests on the calculated magnetic order, leaves out its orbital and dipolar parts, which can be as large, and isn't given as a value. It has hardly been tested at this nucleus, and may be several times off.", "Spin–orbit coupling is left out, which can move the gradients at and beside Ir. In our tests it moved some heavy elements' by next to nothing, and Bi's in Bi₂Se₃ by over half.", "The gradients are those of the magnetic state, whose order, uneven filling of the orbitals or slight distortion can give a site a gradient or an asymmetry that the structure's symmetry forbids."], "caution": "The crystal's structure or ground state is in some doubt; see the notes after the results.", "structure": {"cell": {"a": 9.32, "c": 3.797}, "sites": [["Ni", "2a", 0, 0, 0], ["Ni", "8h", 0.3171, 0.4577, 0], ["Ir", "8h", 0.0884, 0.6167, 0], ["Ga", "8h", 0.14, 0.221, 0]], "relaxed_in": "r²SCAN", "starting_structure": "a calculated one from the Alexandria database"}, "values": {"sites": {"Ir": {"isomer_shift_mm_per_s": -0.21, "quadrupole_splitting_mm_per_s": 0.76, "Vzz_1e21_V_per_m2": 4.81, "asymmetry": 0.39, "Vzz_axis": "at right angles to c", "contact_hyperfine_field_T": null}}}, "ground_state": {"method": "r²SCAN", "program": "dft", "energy_above_hull_meV_per_atom": 49, "magnetic_order": "ferromagnetic"}, "notes_on_the_results": {"notes": ["The parameters are for atoms at rest. Velocities are for the γ ray of 73 keV. The splitting has the sign of eQVzz, for the ground level's tabulated quadrupole moment Q of +751 mb (Stone, IAEA, INDC(NDS)-0833, 2021).", "At Ir the calculation gives a contact hyperfine field of −19.5 T, counted as positive along the crystal's net spin moment.", "By Löwdin's projections in the DFT code, Ir's d orbitals hold 8.04 electrons, and dxy + dx²−y² − (dxz + dyz)/2 − dz² is +0.01, with z along the axis of Vzz. These counts move charge from anions to cations, so they compare only between sites with like neighbours, and to about 0.03 electron. A positive imbalance makes Vzz more positive, but uneven p orbitals, which aren't counted, often outweigh it.", "The isomer shift is against Ir metal, from the density at the nucleus by a straight line that is fitted to the measured shifts of 7 sites. So few sites make the known error itself unsure, and five of them are complex ions, which we calculated in salts of our own choice.", "The remaining notes are on the crystal's structure and ground state.", "DFT often gives a metal weak moments that the real one lacks, so this one's may not be real."]}, "run_times": {"this_property": ["r²SCAN single point with electric field gradients (13 atoms, 1,296 k-points, spin-polarised): 76 s on 16 vCPUs (Intel Xeon).", "r²SCAN single point with electric field gradients on a coarser k-mesh as a check (13 atoms, 648 k-points, spin-polarised): 50 s on 16 vCPUs (Intel Xeon).", "r²SCAN single point (13 atoms, 648 k-points, spin-polarised): 72 s on 16 vCPUs (Intel Xeon).", "Together these used 53 vCPU-minutes."]}}